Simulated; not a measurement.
{"formula": "Cs2Hg3Se4", "space_group": "Ibam", "property": "lattice thermal conductivity", "of": {"temperature_K": 600}, "method": {"name": "the phonons' Boltzmann equation with three-phonon, four-phonon and isotope scattering, and wave-like tunnelling between branches, on forces from r²SCAN+rVV10", "program": "The DFT code, phono3py 4.13 and FourPhonon 1.3, with our own scripts for the force constants", "known_error": "In our tests near 300 K, some in PBEsol, crystals that were too anharmonic for this method or had imaginary modes came out at 0.3 to 4 times the measured value."}, "notes": ["The crystal is taken as perfectly ordered, and any mixing of its elements on one kind of site, as in a solid solution, would usually lower the conductivity, and greatly if their masses differ widely.", "An element's sites are numbered in the order in which the structure lists them.", "Wavevectors q are in the reciprocal axes of the conventional cell.", "The values leave out spin–orbit coupling.", "The remaining notes are on the crystal's structure and ground state.", "The gap in r²SCAN+rVV10 is typically 20 to 30% too narrow, by our tests."], "caution": "Some of these results are doubtful; see the notes after them.", "values": {"conductivity_W_per_m_K": null}, "structure": {"cell": {"a": 6.456, "b": 12.11, "c": 14.77}, "sites": [["Cs", "8j", 0.2326, 0.3811, 0], ["Hg", "4a", 0, 0, 0.25], ["Hg", "8g", 0, 0.3366, 0.25], ["Se", "16k", 0.2184, 0.133, 0.1385]], "relaxed_in": "r²SCAN+rVV10", "starting_structure": "a calculated one from the Materials Project"}, "ground_state": {"method": "r²SCAN+rVV10", "program": "dft", "energy_above_hull_meV_per_atom": 0, "magnetic_order": "none"}, "notes_on_the_results": {"notes": ["The conductivity isn't settled, since in displacements as large as thermal motion's at 600 K the cubic forces are 37.3% of the harmonic ones, and we trust force constants of the lattice at rest only up to 30%. The fitted force constants give no imaginary phonon.", "Its phonons' widths are on average 22.9% of their frequencies, counting none as over 100%, where we trust this perturbation theory only up to 8%. Without four-phonon scattering, whose calculated rates are unsure once they are so high, the mean width would be 8.5%. The solution itself came to 0.21 W/(m K), as a mean over directions. That and the figures below may be far off, and count as no values. In our tests, crystals that were too anharmonic mostly came out at 0.4 to 0.9 times their measured conductivities, but CuI at 4 times. The force constants were fitted to the forces in 78 randomly displaced supercells, with Born charges found by perturbation theory with r²SCAN.", "By direction, the solution came to 0.20 W/(m K) along a, 0.24 along b and 0.20 along c.", "The heat capacity is 1.28 MJ/(m³ K). In displacements as large as classical thermal motion's, the cubic forces are 37% of the harmonic ones. The strongest bonds set that figure, which says little of a loosely held atom. Over all the modes, most of which carry little heat, the phonons' widths are on average 22.9% of their frequencies, and would be 8.5% without four-phonon scattering. Four-phonon collisions make 45% of the scattering of those that carry the heat.", "Half of the heat is carried by phonons below 17 cm⁻¹, and nine tenths below 65, in a spectrum that reaches 244 and whose widest gap runs from 194 to 231. Half is carried by free paths of over 3.0 nm, in modes that hold 0.46% of the heat capacity. Half is carried by phonons that are faster than 1.1 km/s, and half by those that live longer than 2.4 ps. These medians follow whichever modes still carry the heat, so more scattering can raise them.", "By frequency, in steps of 10 cm⁻¹ from zero, the shares of the heat are 22, 37, 10, 7, 7, 6, 5, 2 and 2%, with 4% above 90. By branch, counted from the lowest at each wavevector, the first 6 carry 19, 26, 19, 2, 1 and 1%, and the other 48 together 32%.", "These are the 8 modes with the largest shares of the heat on this mesh of 450 wavevectors, each with its number of equivalent wavevectors, its frequency, speed and lifetime, and their joint share: branch 2 at q = (0, 1/5, 0), ×2, 8 cm⁻¹, 1.5 km/s, 24 ps, 4.8%; branch 3 at q = (0, 0, 1/5), ×2, 11 cm⁻¹, 2.3 km/s, 11 ps, 4.0%; branch 1 at q = (0, 1/5, 1/5), ×4, 8 cm⁻¹, 1.2 km/s, 20 ps, 4.0%; branch 3 at q = (0, 1/5, 0), ×2, 13 cm⁻¹, 2.3 km/s, 6.8 ps, 3.2%; branch 2 at q = (1/9, 1/5, 1/5), ×8, 12 cm⁻¹, 1.2 km/s, 7.3 ps, 2.9%; branch 3 at q = (0, 1/5, 1/5), ×4, 17 cm⁻¹, 2.2 km/s, 3.6 ps, 2.4%; branch 1 at q = (0, 1/5, 0), ×2, 8 cm⁻¹, 1.4 km/s, 14 ps, 2.4%; branch 3 at q = (1/9, 0, 0), ×2, 13 cm⁻¹, 2.3 km/s, 4.8 ps, 2.3%. The modes nearest Γ also stand for the longer waves that the mesh misses, so their shares, and those of the lowest frequencies, depend on the mesh. The four-phonon rates are sampled at random, so the lifetime and share of a mode that is scattered mostly that way can be far off.", "It would be 36% higher without four-phonon scattering, the same with one isotope of each element, and the same by relaxation times. Tunnelling between modes gives 67% of it, or 0.14 W/(m K), which is left out of the shares of the heat above. Our own correction for the longest sound waves, which phono3py's mesh samples poorly, gives 5% of the conductivity. In grains of 100 nm, whose walls scatter every phonon, it is 0.21 W/(m K), or 100% as much. That includes 0.14 W/(m K) of tunnelling, which was calculated again with the walls' scattering added to the modes' widths. Of the heat in those grains, tunnelling aside, half is carried below 18 cm⁻¹ and nine tenths below 66, and the lowest three branches carry 61%. With tunnelling, the conductivity within such a grain is 0.20 W/(m K) along a, 0.23 along b and 0.19 along c. Tunnelling isn't calculated again for the mean values without four-phonon scattering and with one isotope of each element, but is held at 0.14 W/(m K).", "By the fitted force constants, the lowest optical mode at Γ is 21 cm⁻¹, moving the atoms mostly along b, with 44% of its kinetic energy on Hg (36% on Hg2), 31% on Se and 24% on Cs; and the lowest mode of the waves that double the cell, at the zone-boundary point q = (0, 0, 1), is 13 cm⁻¹, moving the atoms mostly along b, with 94% of its kinetic energy on Hg (71% on Hg2 and 23% on Hg1). Under 40 cm⁻¹ the fit can be off by tens of cm⁻¹, and can hide a weak instability. A mode can be low because its atoms are heavy, so these shares needn't show which atom is held most loosely.", "At 600 K its phonons are strongly damped. Heat then also shifts their frequencies, which is left out, and can change the value by a third or more.", "A separate calculation of its harmonic spectrum, by frozen waves, found no imaginary mode at its own wavevectors."]}, "run_times": {"this_property": ["Drawing of randomly displaced supercells: 2 s on 4 vCPUs (AMD EPYC).", "r²SCAN+rVV10 single point, 82 runs: from 15 s (54 atoms, 4 k-points) to 79 s (90 atoms, 9 k-points) on 16 vCPUs, summing to 43 min.", "r²SCAN DFPT permittivity and Born charges with their ground state (18 atoms, 45 k-points, further k-points of its own for the field's response): 47 s on 16 vCPUs (AMD EPYC).", "phono3py and FourPhonon, phonon Boltzmann transport with three-phonon scattering and randomly sampled four-phonon processes, after a fit of force constants to given forces (18 atoms, 450 three-phonon q-points): 3.3 min on 16 vCPUs (AMD EPYC).", "Together these used 13 vCPU-hours."]}}